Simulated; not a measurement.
{"formula": "LaAu7Zn5", "space_group": "Imm2", "property": "relaxed structure and formation energy", "method": {"name": "r²SCAN", "program": "dft", "known_error": "On alloys and other crystals with few anions or none in our tests, it missed measured formation enthalpies by 0.05 eV per atom and volumes by 1.5% on average. Its competing phases and elements may have used any of our builds. Put on one zero, their energies agreed within 0.13 meV per atom in nine of ten, but about one magnetic run in fifty ended in another state."}, "notes": ["A learned potential took the relaxation's first steps, and DFT finished it. No distortion of lower symmetry was looked for, except any that an order of spins or orbitals brings, so the crystal may be unstable against one.", "The values with spin–orbit coupling rest on a further run, with no atom moved. All the others leave it out.", "The hull is built from a list of measured and predicted phases of these elements, in the same method. Most of those were relaxed by a learned potential and then loosely by DFT, which in a few left the potential's cell as it was.", "In our tests the cohesive energies of 22 transition metals missed by 0.4 eV per atom on average, and a compound carries its elements' errors in proportion.", "The states at the Fermi level are averaged over about 0.1 eV.", "A label such as Au1 counts that element's sites, in the structure's order.", "The formation energy is relative to double hcp La, fcc Au and hcp Zn.", "Our list of phases has no other structure of this formula, so none was compared."], "caution": "Some of these results are doubtful; see the notes after them.", "values": {"formation_energy_eV_per_atom": -0.395, "energy_above_hull_meV_per_atom": 20, "cohesive_energy_eV_per_atom": 3.11, "band_gap_eV": 0.0, "states_at_fermi_level_per_eV_per_atom": 0.34, "unenhanced_sommerfeld_coefficient_mJ_per_K2_per_mol_of_atoms": 0.8, "density_g_per_cm3": 13.48, "volume_Å3_per_atom": 17.47, "magnetic_order": "none", "formation_energy_with_spin_orbit_eV_per_atom": -0.401, "band_gap_with_spin_orbit_eV": 0.0, "states_at_fermi_level_with_spin_orbit_per_eV_per_atom": 0.33, "dimensions_of_bonding": 3, "is_polar": true, "nearest_neighbours_Å": {"Zn–Zn": 2.59, "Au–Zn": 2.63, "Au–Au": 2.86, "La–Au": 3.07}, "neighbours": {"La": "10 Au at 3.07 to 3.31 Å and 6 Zn (2 at 3.45 and 4 at 3.47 Å)", "Au1": "6 Zn (2 at 2.76 and 4 at 2.78 Å), 7 Au (1 at 2.92, 2 at 3.32 and 4 at 3.38 Å) and 1 La at 3.07 Å", "Au2": "9 Au at 2.86 to 3.32 Å, 4 Zn at 2.89 Å and 1 La at 3.15 Å", "Au3": "4 Zn at 2.71 Å, 6 Au (2 at 2.86, 2 at 2.89 and 2 at 2.93 Å) and 2 La at 3.31 Å [distorted icosahedron]", "Au4": "5 Zn (2 at 2.63, 2 at 2.73 and 1 at 2.77 Å), 5 Au at 2.89 to 3.32 Å and 2 La at 3.23 Å", "Au5": "5 Zn (2 at 2.71, 1 at 2.79 and 2 at 2.86 Å), 8 Au at 2.93 to 3.38 Å and 1 La at 3.25 Å", "Zn1": "4 Zn at 2.72 Å, 6 Au (2 at 2.76, 2 at 2.77 and 2 at 2.79 Å) and 2 La at 3.45 Å [distorted icosahedron]", "Zn2": "3 Zn (1 at 2.59, 1 at 2.66 and 1 at 2.72 Å), 7 Au at 2.63 to 2.89 Å and 1 La at 3.47 Å"}, "lowest_mixture_of_other_formulas": [{"formula": "LaAu4Zn2", "space_group": "I4/mmm", "share_of_atoms": 0.538, "formation_energy_eV_per_atom": -0.572, "structure_is_by_analogy": true}, {"formula": "AuZn", "space_group": "P2_13", "share_of_atoms": 0.462, "formation_energy_eV_per_atom": -0.232, "structure_is_by_analogy": true}], "energy_above_that_mixture_meV_per_atom": 20}, "structure": {"cell": {"a": 5.25, "b": 9.462, "c": 9.146}, "sites": [["La", "2a", 0, 0, 0], ["Au", "2a", 0, 0, 0.3362], ["Au", "2a", 0, 0, 0.6553], ["Au", "2b", 0, 0.5, 0.2797], ["Au", "4d", 0, 0.3023, 0.521], ["Au", "4d", 0, 0.3436, 0.0028], ["Zn", "2b", 0, 0.5, 0.7442], ["Zn", "8e", 0.247, 0.2496, 0.2634]], "relaxed_in": "r²SCAN", "before_relaxation": {"source": "a calculated one from the Alexandria database", "space_group": "Imm2", "cell": {"a": 5.356, "b": 9.523, "c": 9.215}, "sites": [["La", "2a", 0, 0, 0], ["Au", "2a", 0, 0, 0.3351], ["Au", "2a", 0, 0, 0.6563], ["Au", "2b", 0, 0.5, 0.2788], ["Au", "4d", 0, 0.3038, 0.5194], ["Au", "4d", 0, 0.3407, 0.0038], ["Zn", "2b", 0, 0.5, 0.7438], ["Zn", "8e", 0.2477, 0.25, 0.2628]]}}, "notes_on_the_results": {"notes": ["In a separate calculation of its elastic constants at 0 K, a strain lowered the structure's energy, so it came out mechanically unstable. These values are for it undistorted.", "The AuZn in the mixture lies 10 meV per atom below a measured form, which is in space group Pm-3m (COD 1510322).", "The relaxed crystal is itself among the listed phases, one from Alexandria.", "No lower state came from starting with parallel spins."]}, "run_times": {"relaxation_and_ground_state": ["The learned potential PET-MAD, first guess at the structure, which DFT may not use (13 atoms): 11 s on 4 vCPUs (Intel Xeon).", "r²SCAN single point, 5 runs (13 atoms): from 18 s (45 k-points, spin-polarised) to 52 s (384 k-points) on 4 vCPUs (Intel Xeon), summing to 3.0 min.", "r²SCAN relaxation, 2 runs (13 atoms): 63 s (160 k-points, 6 steps) and 2.4 min (384 k-points, 5 steps) on 4 vCPUs (Intel Xeon).", "r²SCAN single point with band energies (13 atoms, 256 k-points, bands at 204 k-points): 69 s on 4 vCPUs (Intel Xeon 6975P-C).", "r²SCAN single point with density of states (13 atoms, 108 k-points, 864-point k-mesh for the density of states): 48 s on 4 vCPUs (Intel Xeon 6975P-C).", "r²SCAN+SOC single point with density of states (13 atoms, 108 k-points, 864-point k-mesh for the density of states): 2.7 min on 16 vCPUs (Intel Xeon).", "Together these used 77 vCPU-minutes."]}}